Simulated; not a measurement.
{"formula": "MgNb5Rh6", "space_group": "P2/m", "property": "Bader charges", "method": {"name": "r²SCAN, with Bader's analysis of the density", "program": "our DFT code", "known_error": "In our tests on over 100 crystals, our DFT code's and VASP's mean charges of an element differed by 0.01 e in the median, and by about 0.3 e at most, in perchlorates, where our DFT code's match a calculation with all the electrons."}, "notes": ["Sites are numbered by element in the order of the structure's list, and are given only where an element's atoms differ by 0.05 e or more.", "A Bader charge is not an oxidation state: in a salt it's usually smaller, and in an alloy it also counts how the atoms share the space.", "Our own script averages the atoms' charges, and gives any maximum of the density on a bond between two like atoms of a non-metal or metalloid to those atoms.", "Electrons between the atoms, as in an electride, count as an atom's unless the density has a maximum there."], "caution": "The crystal's structure or ground state is in some doubt; see the notes after the results.", "values": {"mean_charges_e": {"Mg": 1.58, "Nb": 1.11, "Rh": -1.19}, "charges_of_unlike_sites_e": {"Nb1": 1.21, "Nb2": 1.08, "Nb3": 1.09}, "mean_basin_volumes_Å3": {"Mg": 5.0, "Nb": 13.7, "Rh": 19.0}}, "structure": {"cell": {"a": 4.764, "b": 5.748, "c": 7.183, "beta": 107.63}, "sites": [["Mg", "1a", 0, 0, 0], ["Nb", "1b", 0, 0.5, 0], ["Nb", "2m", 0.2656, 0, 0.6632], ["Nb", "2n", 0.266, 0.5, 0.6488], ["Rh", "2j", 0.5, 0.2533, 0], ["Rh", "4o", 0.2364, 0.2492, 0.3227]], "relaxed_in": "r²SCAN", "starting_structure": "a calculated one from the Alexandria database"}, "ground_state": {"method": "r²SCAN", "program": "our DFT code", "energy_above_hull_meV_per_atom": 55, "magnetic_order": "antiferromagnetic"}, "notes_on_the_results": {"notes": ["The remaining notes are on the crystal's structure and ground state.", "DFT often gives a metal weak moments that the real one lacks, so this one's may not be real."]}, "run_times": {"this_property": ["Our DFT code, r²SCAN single point with Bader charges (24 atoms, 240 k-points, spin-polarised): 2.6 min on 16 vCPUs (AMD EPYC)."]}}